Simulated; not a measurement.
{"formula": "Ba2Zn3Ga4Al", "space_group": "P-4m2", "property": "orbital make-up of the electronic states", "method": {"name": "r²SCAN, with Löwdin's projections of the states", "program": "our DFT code", "known_error": "In our tests on 61 crystals, our DFT code and VASP agreed within 0.05 eV on a centre and 1 point on a share nine times in ten, but another choice of orbitals often changes a share by 10 to 60% of itself, and typically moves a centre by 0.1 eV, or by 0.3 for an early metal's d and 0.7 for a metal's p."}, "notes": ["Our DFT code projects the states on free atoms' orbitals, made orthogonal by Löwdin's method, and our own script averages over energy, so counts and shares are approximate.", "A shell's centre is the mean energy of the middle 80% of its filled states, over all its element's atoms, and its marks are the means around their 10% and 90% points. Its count includes its share of the bonds, so a formally empty shell has one too.", "In our tests against measurement (in arXiv:1505.05245 and arXiv:2007.11150), r²SCAN put the d states of Zn and Cd 1.6 to 3.2 eV too high.", "Energies are from the Fermi level, and states are counted down to −17 eV. A shell may have gaps between its marks, so its centre is a mean and needn't be a level. Weight in a distant band can pull a mark far out, and the centre too.", "Densities of states are of both spins, and are converged to about 5%, except beside narrow peaks and in dips. Those at the Fermi level are averaged over about 0.1 eV, so beside a steep edge they take in its tail.", "The rest of the states lies in shells that aren't named, such as most elements' outer s, or in no orbital, as between the atoms. Most metals' empty p shells aren't projected on, so their neighbours' counts and shares take in part of that weight.", "The empty d shell of Ba is projected on for the shares, and not for the counts.", "The d shell of Ba is wide enough to take in part of the neighbours' states, so its weight at the Fermi level can be too high.", "These states are calculated without spin–orbit coupling, which would split Ba 5p."], "values": {"filled_shells": {"Ba 5p": {"electrons_per_atom": 5.9, "centre_eV": -13.3, "lower_mark_eV": -13.5, "upper_mark_eV": -12.1}, "Zn 3d": {"electrons_per_atom": 10.0, "centre_eV": -7.33, "lower_mark_eV": -7.6, "upper_mark_eV": -7.1}, "Ga 4s": {"electrons_per_atom": 1.4, "centre_eV": -5.97, "lower_mark_eV": -8.6, "upper_mark_eV": -2.3}, "Ga 4p": {"electrons_per_atom": 2.9, "centre_eV": -2.34, "lower_mark_eV": -7.2, "upper_mark_eV": -0.4}, "Al 3p": {"electrons_per_atom": 2.3, "centre_eV": -3.33, "lower_mark_eV": -8.3, "upper_mark_eV": -0.7}}, "states_at_the_fermi_level_per_eV_per_atom": 0.34, "mean_states_per_eV_per_atom_in_ranges_from_the_fermi_level": {"−1.5 to 0 eV": 0.5, "−0.3 to 0 eV": 0.4, "0 to 0.3 eV": 0.36, "0 to 1.5 eV": 0.26}, "shares_at_the_fermi_level_percent": {"Ga 4p": 52, "Ba 5d": 26, "Al 3p": 5, "Ga 4s": 4, "Zn 3d": 1, "the rest": 12}, "states_at_the_fermi_level_per_eV_per_atom_of_its_element": {"Ba 5d": 0.44, "Zn 3d": 0.013, "Ga 4s": 0.033, "Ga 4p": 0.44, "Al 3p": 0.17}}, "structure": {"cell": {"a": 4.435, "c": 11.19}, "sites": [["Ba", "2g", 0, 0.5, 0.2515], ["Zn", "1a", 0, 0, 0], ["Zn", "2g", 0, 0.5, 0.6282], ["Ga", "1c", 0.5, 0.5, 0.5], ["Ga", "1d", 0, 0, 0.5], ["Ga", "2g", 0, 0.5, 0.8681], ["Al", "1b", 0.5, 0.5, 0]], "relaxed_in": "r²SCAN", "starting_structure": "a calculated one from the Alexandria database"}, "ground_state": {"method": "r²SCAN", "program": "our DFT code", "energy_above_hull_meV_per_atom": 22, "magnetic_order": "none"}, "repeats": [{"of": "the analysis of the shells", "report": ["Our own script projected VASP's r²SCAN states of our DFT code's structure on free atoms' orbitals, made orthogonal by Löwdin's method, so counts and shares are approximate.", "Filled states per atom, of the shells that this analysis covers, with their centre, and in brackets their mean energies around the 10% and the 90% mark: Ba 5p, 5.9 electrons at −13.30 eV (−13.49 to −12.13); Zn 3d, 10.0 electrons at −7.33 eV (−7.62 to −7.07); Ga 4s, 1.4 electrons at −5.95 eV (−8.56 to −2.23); Ga 4p, 2.9 electrons at −2.33 eV (−7.15 to −0.41); Al 3p, 2.3 electrons at −3.33 eV (−8.19 to −0.74).", "Energies are from the Fermi level, and states are counted down to −17 eV. A shell may have gaps between its marks, and a little weight in a distant band can pull either one far out."]}, {"of": "the analysis of the Fermi level", "report": ["Our own script projected VASP's r²SCAN states of our DFT code's structure on free atoms' orbitals, made orthogonal by Löwdin's method, so counts and shares are approximate.", "States at the Fermi level, per eV and per atom of each element: Ba 5d 0.509, Zn 3d 0.013, Ga 4s 0.038, Ga 4p 0.502 and Al 3p 0.194. So the states there are 26% Ba 5d, 1% Zn 3d, 4% Ga 4s, 52% Ga 4p, 5% Al 3p and 12% in other orbitals. The d shell of Ba is wide enough to take in part of its neighbours' states, so its share can be too high.", "All the states, of both spins, per eV and atom: 0.386 at the Fermi level. Below it they average 0.404 over 0.3 eV and 0.505 over 1.5 eV, and above it 0.362 and 0.261.", "Within 1.5 eV of the Fermi level, and averaged over about 0.1 eV, that density is highest (0.61) at −0.75 eV, and stays above half of that from −2.12 to +0.38 eV, which reaches beyond those 1.5 eV. It is lowest (0.17) at +1.00 eV."]}], "notes_on_the_results": {"notes": ["Within 1.5 eV of the Fermi level the density of states, per eV and atom and averaged over about 0.1 eV, is highest (0.61) at −0.75 eV. It stays above half of that from −2.12 to +0.38 eV, which reaches beyond those 1.5 eV. Within 1.5 eV of the Fermi level it is lowest (0.17) at +1.00 eV."]}, "run_times": {"this_property": ["Our DFT code, r²SCAN single point with density of states, 2 runs (10 atoms, 256 k-points, 1,350-point k-mesh for the density of states): 30 to 36 s each on 16 vCPUs (AMD EPYC).", "Of these, the runs added for the analysis of the shells (methods run: r²SCAN) used 9.6 vCPU-minutes.", "Of these, the runs added for the analysis of the Fermi level (methods run: r²SCAN) used 8.0 vCPU-minutes.", "A calculation may also rest on runs that weren't added for it."]}}